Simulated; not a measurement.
{"series": "Loss of X from Zn(OH)X as a radical, in the gas", "what_changes": "the ligand X", "about": "These values are gathered from the members' own records, and the series may have further members that aren't given here. A pair of members is compared in the methods that have both. The methods disagree on it if two put it in opposite orders, each by more than any stated margin, and it's otherwise too close to tell if one is within that margin. Signs are counted likewise. A percentage is null where the mean size is within the margin. Agreement between methods doesn't show that they're right.", "quantities": [{"quantity": "the reaction's enthalpy at 298 K, in kJ/mol", "methods_and_checks": ["Single points, in Gaussian bases, on PBE0-D3(BJ) structures, with shared vibrational and spin–orbit terms. CCSD(T) is in a triple-zeta basis, with MP2's correction to quadruple zeta. A member may never have been made. The check that follows covers only the members that are marked as within it. On 36 measured main-group bond enthalpies (nearly all to H, halogens or alkyls, and none of them to Ga or In), ωB97M-V is off by a mean of 10 kJ/mol (3.1%), and passes the marks that were set beforehand."], "members": [{"member": "ZnH(OH) (X = H)", "note": "It's within the check.", "ωB97M-V": 344.1, "PBE0-D3(BJ)": 326.1, "r²SCAN-D4": 334.7, "ωB97M(2)": 341.7, "CCSD(T)": 348.6}, {"member": "ZnMe(OH) (X = Me)", "note": "Bonds like this one missed the check: ωB97M-V puts the first bonds of ZnEt2, CdMe2 and HgMe2 15 to 26% over their measured values, and CCSD(T) is high too.", "ωB97M-V": 319.9, "PBE0-D3(BJ)": 307.0, "r²SCAN-D4": 297.4, "ωB97M(2)": 321.9, "CCSD(T)": 328.5}, {"member": "ZnF(OH) (X = F)", "note": "It's within the check.", "ωB97M-V": 511.4, "PBE0-D3(BJ)": 495.7, "r²SCAN-D4": 506.9, "ωB97M(2)": 510.2, "CCSD(T)": 518.6}, {"member": "ZnCl(OH) (X = Cl)", "note": "It's within the check.", "ωB97M-V": 439.5, "PBE0-D3(BJ)": 431.0, "r²SCAN-D4": 434.2, "ωB97M(2)": 435.8, "CCSD(T)": 439.7}, {"member": "Zn(NMe2)(OH) (X = NMe2, dimethylamido)", "ωB97M-V": 279.9, "PBE0-D3(BJ)": 265.3, "r²SCAN-D4": 259.0, "ωB97M(2)": 289.3, "CCSD(T)": 300.5}, {"member": "Zn(OH)2 (X = OH, hydroxo)", "ωB97M-V": 410.1, "PBE0-D3(BJ)": 395.6, "r²SCAN-D4": 399.8, "ωB97M(2)": 415.2, "CCSD(T)": 421.5}], "agreement": {"margin": 4.0, "all methods": {"on_each_member's_sign": {"agree": 6, "disagree": 0}, "on_each_pair's_order": {"agree": 15, "disagree": 0}}, "PBE0-D3(BJ) against ωB97M-V": {"on_each_member's_sign": {"agree": 6, "disagree": 0}, "on_each_pair's_order": {"agree": 15, "disagree": 0}, "mean_difference": -14.0, "mean_absolute_difference_as_percent_of_the_mean_size": 3.7, "mean_absolute_difference_in_changes_between_members_as_percent_of_their_mean_size": 3.5}, "r²SCAN-D4 against ωB97M-V": {"on_each_member's_sign": {"agree": 6, "disagree": 0}, "on_each_pair's_order": {"agree": 15, "disagree": 0}, "mean_difference": -12.2, "mean_absolute_difference_as_percent_of_the_mean_size": 3.2, "mean_absolute_difference_in_changes_between_members_as_percent_of_their_mean_size": 8.7}, "ωB97M(2) against ωB97M-V": {"on_each_member's_sign": {"agree": 6, "disagree": 0}, "on_each_pair's_order": {"agree": 15, "disagree": 0}, "mean_difference": 1.53, "mean_absolute_difference_as_percent_of_the_mean_size": 1.0, "mean_absolute_difference_in_changes_between_members_as_percent_of_their_mean_size": 5.8}, "CCSD(T) against ωB97M-V": {"on_each_member's_sign": {"agree": 6, "disagree": 0}, "on_each_pair's_order": {"agree": 15, "disagree": 0}, "mean_difference": 8.75, "mean_absolute_difference_as_percent_of_the_mean_size": 2.3, "mean_absolute_difference_in_changes_between_members_as_percent_of_their_mean_size": 7.8}}}, {"quantity": "the length of the bond that breaks, in Å", "methods_and_checks": ["Relaxed in PBE0-D3(BJ), in the DFT code. On 33 measured gas-phase bond lengths, PBE0-D3(BJ) is off by a mean of 0.009 Å (0.5%), and passes the marks that were set beforehand."], "members": [{"member": "ZnH(OH) (X = H)", "PBE0-D3(BJ)": 1.496}, {"member": "ZnMe(OH) (X = Me)", "PBE0-D3(BJ)": 1.905}, {"member": "ZnF(OH) (X = F)", "PBE0-D3(BJ)": 1.725}, {"member": "ZnCl(OH) (X = Cl)", "PBE0-D3(BJ)": 2.065}, {"member": "Zn(NMe2)(OH) (X = NMe2, dimethylamido)", "PBE0-D3(BJ)": 1.787}, {"member": "Zn(OH)2 (X = OH, hydroxo)", "PBE0-D3(BJ)": 1.754}]}]}